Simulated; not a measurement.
{"material": "amorphous Hf₆₀Y₄₀ oxide", "nominal_atomic_percent": {"Hf": 21.43, "O": 64.29, "Y": 14.29}, "how_its_cells_were_made": "The learned potential PET-MAD-S 1.6 cooled 6 melts of about 98 atoms (starting temperature 4200 to 4500 K) at 93 to 890 K/ps, with its pressure corrected to DFT's, to 45% of their starting temperature, and then to 300 K in a few ps. VASP, in r²SCAN+rVV10 without spin, then relaxed each glass's atoms and volume at 0 K. Springs kept the hot anions from pairing. So fast a quench leaves more disorder than a real glass has, and the composition may really crystallise or unmix.", "cell": "Number 6 of 6. One cell's values scatter about the glass's.", "atoms_in_the_cell": {"Hf": 21, "O": 63, "Y": 14}, "structure": {"method": "A learned potential's quench, last relaxed in r²SCAN+rVV10 by our DFT code.", "cubic_cell_side_angstrom": 10.796, "positions_angstrom": {"Hf": [[2.21, 2.02, 2.15], [4.63, 5.12, 2.44], [0.19, 2.9, 8.0], [10.38, 1.23, 4.2], [2.49, 3.96, 10.71], [8.66, 10.02, 1.24], [10.17, 4.65, 5.24], [7.38, 3.88, 3.64], [1.61, 0.09, 7.11], [7.16, 8.18, 8.9], [10.09, 0.05, 9.42], [5.54, 3.68, 9.5], [8.27, 2.02, 6.37], [6.4, 0.52, 9.19], [3.97, 8.68, 7.26], [10.22, 8.01, 6.91], [3.26, 0.28, 10.27], [7.32, 7.05, 5.73], [2.47, 3.89, 4.79], [3.27, 0.14, 4.34], [7.66, 6.27, 0.7]], "O": [[3.16, 9.18, 0.37], [6.83, 0.81, 7.19], [1.89, 5.89, 10.52], [1.02, 4.14, 6.45], [4.5, 4.72, 0.39], [9.17, 2.95, 4.57], [9.92, 10.06, 2.79], [4.26, 5.11, 8.75], [1.35, 0.47, 3.4], [1.09, 5.5, 4.33], [9.21, 6.22, 6.28], [2.69, 4.22, 2.21], [7.83, 8.33, 4.34], [6.2, 7.52, 10.58], [0.69, 2.98, 3.61], [4.35, 7.06, 1.96], [0.25, 8.08, 5.13], [8.24, 8.61, 7.06], [6.69, 5.35, 5.05], [6.68, 6.56, 7.71], [0.34, 6.91, 8.24], [9.18, 1.53, 8.33], [3.79, 5.41, 4.3], [3.25, 2.27, 3.92], [3.06, 9.11, 3.31], [5.09, 0.11, 5.1], [3.19, 6.83, 6.4], [6.89, 10.44, 2.03], [0.97, 1.12, 8.83], [0.67, 7.32, 2.05], [2.84, 1.23, 6.12], [6.84, 2.11, 10.4], [0.86, 3.2, 0.86], [6.48, 3.76, 7.75], [3.59, 2.24, 0.39], [3.26, 7.66, 8.72], [5.68, 9.45, 8.26], [10.02, 4.02, 9.3], [5.54, 8.06, 5.9], [6.72, 2.66, 5.24], [7.24, 4.66, 10.23], [5.2, 10.75, 10.75], [4.0, 0.5, 2.38], [1.69, 0.58, 0.71], [8.68, 6.98, 9.55], [9.47, 0.91, 0.36], [3.69, 3.77, 6.36], [3.07, 10.31, 8.39], [4.79, 1.8, 8.76], [10.56, 9.29, 10.75], [9.32, 3.7, 6.88], [8.57, 7.98, 1.4], [8.69, 0.46, 5.12], [7.97, 2.68, 2.14], [5.54, 3.37, 2.93], [0.17, 1.37, 6.09], [9.29, 5.42, 3.59], [10.76, 9.73, 7.76], [9.53, 5.39, 0.85], [2.57, 9.44, 5.91], [6.75, 5.52, 2.28], [8.0, 9.97, 9.74], [1.89, 3.61, 8.87]], "Y": [[4.94, 1.98, 6.47], [1.33, 9.54, 1.78], [3.99, 6.9, 10.54], [8.94, 3.06, 0.22], [2.39, 7.36, 4.46], [5.88, 1.62, 1.64], [2.16, 5.7, 8.03], [6.96, 10.0, 5.55], [9.67, 7.73, 3.36], [4.98, 5.42, 6.51], [0.45, 4.97, 2.23], [4.84, 9.25, 1.83], [10.7, 7.08, 10.5], [8.32, 5.07, 8.28]]}}, "density": {"method": "The volume that VASP's r²SCAN+rVV10 gave after the learned potential's quench.", "known_error": "It was 4% from the measured density (root mean square) in 45 oxide glasses and dense films.", "g_per_cm3": 7.92}, "thermal_conductivity": {"method": "Calculated by the harmonic theory of Allen and Feldman, in r²SCAN+rVV10 without spin, by our plane-wave PAW DFT code. That relaxed the cell's atoms again at its volume, to 0.003 eV/Å, and found its force constants by perturbation theory, at 500 eV and Γ. They were interpolated to 4×4×4 wavevectors, with the long-ranged forces of the Born charges. A mode's diffusivity sums its couplings to the others by the heat flux, and we gave that sum's delta function a Gaussian's standard deviation of 1.1 meV, which is four spacings of the lower half of the modes. The modes have Bose–Einstein statistics, and the structure is frozen at every temperature. Anharmonicity, the long free paths of sound waves, any electrons' heat and a film's interfaces are left out.", "known_error": "It usually reads low, and it failed its check on films. For about 55 bulk oxide glasses at room temperature, it gave a median 0.8 of the measured value, and 0.65 to 1.1 for eight in ten. About a quarter of those were measured as diffusivities, which we multiplied by our own heat capacities. For 19 oxide and nitride films the median was 0.8 too, but that range was 0.5 to 1.6, and it predicted the changes between one laboratory's films no better than assuming none. In–Zn and In–Ga–Zn oxides read 0.45 to 0.75, and no oxide of Hf or Zr could be checked. Other temperatures are nearly unchecked, and the cold values can be much lower still, as Si₃N₄'s was at 100 K.", "cautions": ["Some of these results are doubtful; see the notes after them."], "at_300_k_w_per_m_k": 0.883, "along_x_y_and_z_at_300_k_w_per_m_k": [0.851, 0.915, 0.884], "by_temperature_w_per_m_k": {"100 K": 0.449, "150 K": 0.616, "200 K": 0.738, "250 K": 0.823, "300 K": 0.883, "400 K": 0.956, "500 K": 0.995, "600 K": 1.02}, "notes_on_the_results": {"cautions": ["In this cell, some interpolated modes away from Γ are imaginary, and are left out."]}}, "dielectric_response": {"method": "Perturbation theory in r²SCAN+rVV10 by our DFT code, on a shifted 2×2×2 mesh, with the ions' part from the harmonic modes at Γ. One soft mode can dominate that part in a cell.", "known_error": "These weren't themselves checked against measurements. In 356 oxide cells both constants were a median 2% above those of a method in VASP, whose static constant erred by about 25% against measured oxides. That one was 1.6 to 1.8 times too high for five of nine films with much La or Zr, and only 0.4 to 0.6 of the four highest measured constants, those of Nb₂O₅, SrTa₂O₆, LaLuO₃ and a bismuth borate.", "electronic_dielectric_constant": 4.22, "static_dielectric_constant": 20.3, "mean_born_charges_e": {"Hf": 4.84, "O": -2.48, "Y": 3.88}}, "notes_on_the_results": {"remarks": ["3 of the 6 melts showed Bragg peaks at first, and ended amorphous only when cooled again, faster."]}, "run_times": ["r²SCAN+rVV10 relaxation, perturbation theory with a field and Allen–Feldman sums in our DFT code (98 atoms): 737 s on 16 vCPUs (AMD EPYC)."]}